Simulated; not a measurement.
{"material": "amorphous Fe₇₇B₁₄P₉", "nominal_atomic_percent": {"B": 14.0, "Fe": 77.0, "P": 9.0}, "how_its_cells_were_made": "The learned potential PET-OMat-S 1.0 cooled 4 melts of about 100 atoms (starting temperature 2400 to 2700 K) at 65 to 73 K/ps, with its pressure corrected to DFT's, to 45% of their starting temperature, and then to 300 K in a few ps. VASP, in r²SCAN at one k-point, with collinear spin from a ferromagnetic start, then relaxed each glass's atoms and volume at 0 K. So fast a quench leaves more disorder than a real glass has, and the composition may really crystallise or unmix.", "cell": "Number 2 of 4. One cell's values scatter about the glass's.", "atoms_in_the_cell": {"B": 15, "Fe": 79, "P": 9}, "structure": {"method": "A learned potential's quench, relaxed in r²SCAN by VASP.", "cubic_cell_side_angstrom": 10.379, "positions_angstrom": {"B": [[9.23, 6.27, 5.91], [9.48, 2.29, 4.72], [0.03, 4.79, 3.16], [4.08, 7.37, 6.78], [10.34, 9.81, 5.53], [8.17, 1.58, 0.81], [1.06, 7.57, 0.68], [2.2, 9.93, 8.34], [6.18, 7.91, 4.55], [9.49, 1.33, 8.09], [6.96, 4.01, 5.78], [1.81, 2.04, 10.25], [7.56, 4.41, 9.2], [6.16, 5.24, 1.96], [5.12, 0.68, 2.21]], "Fe": [[2.84, 2.02, 5.32], [0.89, 3.21, 4.35], [8.07, 4.98, 7.21], [3.38, 0.62, 9.7], [3.39, 0.28, 3.58], [7.55, 5.81, 0.56], [6.71, 3.05, 1.7], [6.15, 3.56, 7.85], [4.15, 9.36, 7.71], [5.5, 2.47, 5.73], [0.19, 7.87, 6.08], [6.5, 10.34, 4.98], [1.55, 1.18, 1.72], [3.75, 1.6, 7.63], [7.15, 0.77, 2.48], [0.97, 10.14, 10.17], [9.42, 2.55, 2.52], [10.37, 5.65, 1.19], [1.5, 9.21, 2.01], [2.15, 10.3, 6.27], [5.31, 5.62, 6.44], [7.7, 2.15, 9.09], [3.74, 9.75, 1.35], [2.18, 5.04, 3.03], [1.07, 7.02, 2.96], [10.07, 8.9, 3.63], [8.24, 8.37, 5.17], [6.65, 8.86, 8.78], [2.62, 8.44, 9.84], [7.05, 8.74, 0.96], [3.65, 4.34, 4.74], [4.46, 7.14, 8.78], [6.15, 0.52, 0.32], [9.34, 6.57, 3.8], [0.36, 5.82, 7.45], [4.22, 4.45, 1.95], [8.63, 10.15, 9.55], [6.68, 6.29, 8.56], [7.27, 6.14, 5.15], [3.93, 2.08, 1.14], [7.96, 2.14, 6.48], [8.78, 3.67, 0.34], [1.75, 3.63, 6.79], [0.11, 7.83, 9.16], [5.75, 4.27, 10.29], [7.07, 6.97, 2.84], [5.3, 6.9, 0.77], [3.18, 3.38, 9.32], [6.12, 0.65, 7.7], [2.89, 6.76, 1.35], [3.0, 5.62, 7.55], [7.43, 2.51, 4.13], [2.15, 7.9, 7.46], [4.98, 2.29, 3.46], [2.84, 6.65, 5.14], [1.35, 1.59, 8.29], [5.54, 9.08, 2.84], [9.9, 3.44, 7.23], [0.73, 3.87, 9.39], [1.71, 6.06, 9.6], [6.17, 8.15, 6.61], [8.77, 0.45, 4.45], [0.79, 5.43, 5.15], [0.84, 0.75, 3.96], [0.18, 9.75, 7.76], [6.05, 4.47, 3.91], [8.22, 4.79, 2.65], [4.27, 8.63, 5.14], [0.07, 1.34, 6.24], [8.32, 10.12, 6.98], [10.05, 1.77, 10.19], [4.76, 6.45, 3.46], [9.01, 4.27, 4.89], [9.3, 5.63, 9.28], [8.57, 7.62, 7.49], [9.54, 0.14, 1.76], [1.21, 3.54, 1.38], [9.51, 8.03, 1.31], [1.79, 8.78, 4.59]], "P": [[2.76, 2.74, 3.08], [4.44, 0.38, 5.86], [7.95, 9.14, 2.99], [3.99, 3.71, 6.92], [8.29, 7.69, 9.76], [5.19, 2.15, 9.46], [4.86, 9.09, 9.94], [3.34, 8.2, 3.06], [3.8, 5.42, 10.09]]}}, "density": {"method": "The volume that VASP's r²SCAN gave after the learned potential's quench.", "known_error": "Against 31 measured amorphous metals it was 3% high on average, and its root-mean-square error in a change was 9%.", "g_per_cm3": 7.21}}